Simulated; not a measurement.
{"formula": "Hf2TaB6", "space_group": "P6/mmm", "property": "plasma frequency and Fermi velocity", "method": {"name": "r²SCAN", "program": "The DFT code and BoltzTraP2 26.3.1", "known_error": "In our tests on 28 metals, its plasma frequencies missed the measured ones by 13% in the median and were mostly too high, most of all in the magnets Fe and FeSn, at 1.7 and 2.6 times the measured."}, "notes": ["BoltzTraP2 interpolated the bands from 190 irreducible k-points. The sums over the Fermi surface are at 300 K, without spin–orbit coupling. The plasma frequency is Drude's, unscreened. All electrons are taken to have one mean free path λ, which isn't calculated. Correlations that make electrons heavier are left out."], "values": {"plasma_frequency_eV": 7.09, "rms_fermi_velocity_1e5_m_per_s": 10.1, "resistivity_times_mean_free_path_1e-16_ohm_m2": 10.1, "lowest_plasma_frequency_eV": 6.97, "highest_plasma_frequency_eV": 7.14, "resistivity_times_mean_free_path_along_best_axis_1e-16_ohm_m2": 10.1, "resistivity_times_mean_free_path_along_worst_axis_1e-16_ohm_m2": 10.2}, "structure": {"cell": {"a": 5.401, "c": 3.416}, "sites": [["Hf", "2c", "1/3", "2/3", 0], ["Ta", "1a", 0, 0, 0], ["B", "6k", 0.3315, 0, 0.5]], "relaxed_in": "r²SCAN", "starting_structure": "a calculated one from the Alexandria database"}, "ground_state": {"method": "r²SCAN", "program": "dft", "energy_above_hull_meV_per_atom": 15, "magnetic_order": "none"}, "notes_on_the_results": {"notes": ["The plasma frequency is 7.14 eV in the ab plane and 6.97 along c, with a root mean square of 7.09. On their own k-mesh, these sums have 0.18 states per eV and atom at the Fermi level.", "The resistivity times λ is 10.2 × 10⁻¹⁶ Ω m² in the ab plane and 10.1 along c, with a harmonic mean of 10.1."]}, "run_times": {"this_property": ["r²SCAN single point with band energies, 2 runs (9 atoms, 768 k-points): 13 s (bands at 96 k-points) and 15 s (bands at 190 k-points) on 4 vCPUs (AMD EPYC).", "r²SCAN single point with band energies (9 atoms, 768 k-points, bands at 320 k-points): 7 s on 16 vCPUs (AMD EPYC).", "BoltzTraP2, band interpolation and Boltzmann transport, 2 runs (9 atoms, 4 bands): 10 s (96 irreducible k-points) and 11 s (190 irreducible k-points) on 4 vCPUs (AMD EPYC).", "Together these used 5.1 vCPU-minutes."]}}